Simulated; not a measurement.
{"formula": "Mn3Pd3Au2", "space_group": "Cmmm", "property": "Bader charges", "method": {"name": "r²SCAN, with Bader's analysis of the density", "program": "our DFT code", "known_error": "In our tests on over 100 crystals, our DFT code's and VASP's mean charges of an element differed by 0.01 e in the median, and by about 0.3 e at most, in perchlorates, where our DFT code's match a calculation with all the electrons."}, "notes": ["Sites are numbered by element in the order of the structure's list, and are given only where an element's atoms differ by 0.05 e or more.", "A Bader charge is not an oxidation state: in a salt it's usually smaller, and in an alloy it also counts how the atoms share the space.", "Our own script averages the atoms' charges, and gives any maximum of the density on a bond between two like atoms of a non-metal or metalloid to those atoms.", "Electrons between the atoms, as in an electride, count as an atom's unless the density has a maximum there.", "The values leave out spin–orbit coupling.", "The remaining notes are on the crystal's structure and ground state.", "r²SCAN can give a metal moments that are too large, or that the real one lacks, and can choose the wrong order.", "r²SCAN's large moments on Mn made several metals' volumes over 5% too large in our tests."], "caution": "The crystal's structure or ground state is in some doubt; see the notes after the results.", "structure": {"cell": {"a": 7.778, "b": 7.909, "c": 4.031}, "sites": [["Mn", "2a", 0, 0, 0], ["Mn", "4j", 0, 0.2682, 0.5], ["Pd", "2b", 0.5, 0, 0], ["Pd", "4h", 0.2299, 0, 0.5], ["Au", "4e", 0.25, 0.25, 0]], "relaxed_in": "r²SCAN", "starting_structure": "a calculated one, made by putting other elements into a structure from the Materials Project or the Crystallography Open Database and relaxing it with the learned potential PET-OMat"}, "values": {"mean_charges_e": {"Mn": 0.91, "Pd": -0.43, "Au": -0.72}, "charges_of_unlike_sites_e": {"Mn1": 0.86, "Mn2": 0.93, "Pd1": -0.33, "Pd2": -0.48}, "mean_basin_volumes_Å3": {"Mn": 11.3, "Pd": 16.9, "Au": 19.6}}, "ground_state": {"method": "r²SCAN", "program": "our DFT code", "energy_above_hull_meV_per_atom": 12, "magnetic_order": "ferrimagnetic", "kind_of_order_is_decided_in_this_method": false}, "notes_on_the_results": {"notes": ["The remaining notes are on the crystal's structure and ground state.", "The magnetic order is undecided, since the lowest states are too close to rank with confidence."]}, "run_times": {"this_property": ["Our DFT code, r²SCAN single point with Bader charges (8 atoms, 800 k-points, spin-polarised): 42 s on 16 vCPUs (AMD EPYC)."]}}